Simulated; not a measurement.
{"formula": "ScRh4CuIn2", "space_group": "P4/mmm", "property": "relaxed structure and formation energy", "method": {"name": "r²SCAN", "program": "dft", "known_error": "On alloys and other crystals with few anions or none in our tests, it missed measured formation enthalpies by 0.05 eV per atom and volumes by 1.5% on average. Its competing phases and elements may have used any of our builds. Put on one zero, their energies agreed within 0.13 meV per atom in nine of ten, but about one magnetic run in fifty ended in another state."}, "notes": ["A learned potential took the relaxation's first steps, and DFT finished it. No distortion of lower symmetry was looked for, except any that an order of spins or orbitals brings, so the crystal may be unstable against one.", "The hull is built from a list of measured and predicted phases of these elements, in the same method. Most of those were relaxed by a learned potential and then loosely by DFT, which in a few left the potential's cell as it was.", "In our tests the cohesive energies of 22 transition metals missed by 0.4 eV per atom on average, and a compound carries its elements' errors in proportion.", "The states at the Fermi level are averaged over about 0.1 eV.", "A label such as In1 counts that element's sites, in the structure's order.", "The formation energy is relative to hcp Sc (ferromagnetic in r²SCAN, unlike the real metal; the moments lower that metal by about 40 meV per Sc atom), fcc Rh, fcc Cu and tetragonal In.", "Our list of phases has no other structure of this formula, so none was compared."], "values": {"formation_energy_eV_per_atom": -0.594, "energy_above_hull_meV_per_atom": 8, "cohesive_energy_eV_per_atom": 4.9, "band_gap_eV": 0.0, "states_at_fermi_level_per_eV_per_atom": 0.4, "unenhanced_sommerfeld_coefficient_mJ_per_K2_per_mol_of_atoms": 0.95, "density_g_per_cm3": 10.08, "volume_Å3_per_atom": 15.44, "magnetic_order": "none", "dimensions_of_bonding": 3, "is_polar": false, "nearest_neighbours_Å": {"Rh–Cu": 2.69, "Rh–In": 2.69, "Sc–Rh": 2.75}, "neighbours": {"Sc": "8 Rh at 2.75 Å and 6 In at 3.14 Å", "Rh": "2 Cu at 2.69 Å, 4 In (2 at 2.69 and 2 at 2.75 Å), 2 Sc at 2.75 Å and 5 Rh (1 at 3.03 and 4 at 3.14 Å)", "Cu": "8 Rh at 2.69 Å and 6 In at 3.14 Å", "In1": "8 Rh at 2.69 Å, 4 Cu at 3.14 Å and 2 Sc at 3.14 Å", "In2": "8 Rh at 2.75 Å, 4 Sc at 3.14 Å and 2 Cu at 3.14 Å"}, "lowest_mixture_of_other_formulas": [{"formula": "ScRh2In", "space_group": "Fm-3m", "share_of_atoms": 0.435, "formation_energy_eV_per_atom": -0.926, "structure_is_from": "the Materials Project"}, {"formula": "Rh6CuIn5", "space_group": "Cmmm", "share_of_atoms": 0.339, "formation_energy_eV_per_atom": -0.448, "structure_is_from": "Alexandria"}, {"formula": "ScRh7", "space_group": "Fm-3m", "share_of_atoms": 0.129, "formation_energy_eV_per_atom": -0.364, "structure_is_from": "Alexandria"}, {"formula": "Cu", "share_of_atoms": 0.097}], "energy_above_that_mixture_meV_per_atom": 8}, "structure": {"cell": {"a": 4.435, "c": 6.282}, "sites": [["Sc", "1a", 0, 0, 0], ["Rh", "4i", 0, 0.5, 0.2587], ["Cu", "1d", 0.5, 0.5, 0.5], ["In", "1b", 0, 0, 0.5], ["In", "1c", 0.5, 0.5, 0]], "relaxed_in": "r²SCAN", "before_relaxation": {"source": "a calculated one from the Open Quantum Materials Database", "space_group": "P4/mmm", "cell": {"a": 4.479, "c": 6.342}, "sites": [["Sc", "1a", 0, 0, 0], ["Rh", "4i", 0, 0.5, 0.2584], ["Cu", "1d", 0.5, 0.5, 0.5], ["In", "1b", 0, 0, 0.5], ["In", "1c", 0.5, 0.5, 0]]}}, "notes_on_the_results": {"notes": ["No lower state came from starting with parallel spins."]}, "run_times": {"relaxation_and_ground_state": ["The learned potential PET-MAD, first guess at the structure, which DFT may not use (8 atoms): 13 s on 4 vCPUs (Intel Xeon).", "r²SCAN single point, 5 runs (8 atoms): from 6 s (256 k-points, light settings) to 15 s (256 k-points, spin-polarised, light settings) on 4 vCPUs (AMD EPYC), summing to 61 s.", "r²SCAN relaxation (8 atoms, 294 k-points, 5 steps): 18 s on 4 vCPUs (AMD EPYC).", "r²SCAN single point with band energies (8 atoms, 392 k-points, bands at 186 k-points): 18 s on 4 vCPUs (AMD EPYC).", "Together these used 7.3 vCPU-minutes."]}}